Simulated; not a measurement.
{"material": "Hf0.5Zr0.5O2 with Sn on 6.25% of the cation sites, as a (111) film at +2% biaxial strain", "wanted": "its permittivity, stiffness and piezoelectric constants", "series": ["Hf0.5Zr0.5O2 with 2 X on cation sites, in a cell of 32 formula units, as a (111) film at +2% strain: the element X changes", "Hf0.5Zr0.5O2 with 2 Sn on cation sites, in a cell of 32 formula units, as a (111) film: the strain changes", "Fluorite oxides with 2 Sn on cation sites, in a cell of 32 formula units, as a (111) film at +2% strain: the host changes"], "method": "Plane-wave PAW DFT in our DFT code, at 0 K, in a neutral periodic cell of 32 formula units, Hf15Zr15Sn2O64, with a smooth cutoff centred at 570 eV (510 in HSE06). Structures were searched with the learned potential PET-MAD, and relaxed on the forces of r²SCAN+rVV10. The cations are in one fixed quasi-random arrangement. The search for the tetragonal phase leans against forms in which Hf and Zr lose their eighth bond, so such a form can lie lower. The film is a bulk cell with no surfaces, whose plane is held at this strain from the same composition's stress-free polar phase (positive is tensile). It can stretch and shear out of that plane. The other phases are clamped to that plane, each in the lowest of the orientations that fit it best. One that wasn't found may last in an orientation that fits less well. Values in r²SCAN, PBEsol and LDA are each relaxed again in that functional, on its own lattice. Gaps are between the last filled and the first empty level on four k-points that include Γ, after a search for lower electronic states, and HSE06's are on the r²SCAN+rVV10 structures. Optical permittivities and Born charges are by perturbation theory, on k-points that our DFT code refines. The ions' harmonic response, the stiffness and the Berry phases are by finite differences on the k-point (¼, ¼, ¼).", "definitions": "Permittivities are relative and at fixed strain, stiffnesses are at fixed field, and piezoelectric constants are the proper ones. All are those of one domain, with no part from moving walls, hopping defects or a change of phase. Axes 1, 2 and 3 are x, y and z, which lie along or near each cell's a, b and c. In the polar phase a is the long axis, and c points along the polarisation as counted from the fluorite structure. The tetragonal phase has a cell like the fluorite's, and its fourfold axis is that of its largest shift, which is usually a. d33f is along the normal of the film, with the plane across it clamped. A mean is a third of the trace. Stiffnesses are the slopes of the stress in the strained state, and C13 is that of σ3. The effective polar frequency is that at which one vibration with all the Born charges' strength would give the ions' part of the permittivity. The shifts are means along axis 3, for a field or a strain along it, and linearity is tested only there. Coordinations are Hoppe's effective ones.", "known_errors": ["Mean errors of r²SCAN+rVV10 against measurements at room temperature, with marks that were set beforehand: monoclinic and polar fluorites' static permittivity, 17% on 4 values (mark 25%); bulk yttria-stabilised zirconia's static permittivity, 21% on 4 values (mark 20%) and 44% on 1 change with doping, which misses; doped tetragonal and cubic films' static permittivity, 41% on 6 values (mark 25%), which misses; yttria-stabilised zirconia's optical permittivity, 9% on 1 value (mark 10%).", "For HfO2 and its alloys alone, the sizes were off by these amounts: static permittivity −31 to +145% (8 values).", "For ZrO2 and its alloys alone, the sizes were off by these amounts: static permittivity −11 to +27% (6 values); optical permittivity +9% (1 value).", "Laboratories differ by up to about half on these permittivities. Stiffnesses, piezoelectric constants, strained films and uncompensated vacancies weren't checked against measurements.", "Against denser k-meshes, in one or two doped cells, the semilocal permittivities, stiffnesses and e33 moved by 0.2% at most, and the shears' e by under 2%, but the one k-point splits tetragonal HfO2's two equal principal values by up to 6%.", "In 16 polar cells VASP, along our DFT code's patterns of shifts, differed on average by 2.9% in the ions' part of ε33, 3.7% in e33 and 0.6% in C33.", "In 3 doped hafnias, the standard deviation between two or three quasi-random arrangements was 0 to 2% in the monoclinic phase's mean static permittivity, 1 to 5% in the polar one's, 18 to 39% in the tetragonal one's and 7 to 43% in e33.", "In 5 doped zirconias, the standard deviation between two or three quasi-random arrangements was 0 to 1% in the monoclinic phase's mean static permittivity, 1 to 10% in the polar one's, 2 to 7% in the tetragonal one's and 3 to 32% in e33."], "doubts": ["Some of these results are doubtful; see the notes after them."], "phases": {"polar orthorhombic (Pca2₁)": {"mean_static_permittivity": {"r²SCAN+rVV10": 25.1, "r²SCAN": 26.2, "PBEsol": 26.6, "LDA": 24.9}, "static_permittivity_normal_to_the_film": {"r²SCAN+rVV10": 23.3, "r²SCAN": 24.5, "PBEsol": 24.7, "LDA": 23.1}, "static_permittivity_11_22_33": {"r²SCAN+rVV10": [20.1, 27.0, 28.1], "r²SCAN": [20.3, 28.5, 29.8], "PBEsol": [21.5, 29.1, 29.2], "LDA": [20.7, 27.1, 27.0]}, "mean_optical_permittivity": {"r²SCAN+rVV10": 4.85, "r²SCAN": 4.82, "PBEsol": 5.3, "LDA": 5.31}, "e33_C_per_m2": {"r²SCAN+rVV10": -2.02, "r²SCAN": -2.11, "PBEsol": -1.92, "LDA": -1.92}, "e31_C_per_m2": {"r²SCAN+rVV10": -3.41, "r²SCAN": -4.0, "PBEsol": -3.26, "LDA": -2.63}, "e32_C_per_m2": {"r²SCAN+rVV10": -2.2, "r²SCAN": -2.33, "PBEsol": -2.12, "LDA": -1.95}, "e15_C_per_m2": {"r²SCAN+rVV10": -0.53, "r²SCAN": -0.66, "PBEsol": -0.52, "LDA": -0.41}, "e24_C_per_m2": {"r²SCAN+rVV10": 0.56, "r²SCAN": 0.52, "PBEsol": 0.61, "LDA": 0.64}, "d33f_pm_per_V": {"r²SCAN+rVV10": -2.1, "r²SCAN": -2.67, "PBEsol": -1.78, "LDA": -1.16}, "C11_C22_C33_GPa": {"r²SCAN+rVV10": [247, 369, 364], "r²SCAN": [198, 361, 358], "PBEsol": [246, 354, 350], "LDA": [304, 378, 369]}, "C23_C13_C12_GPa": {"r²SCAN+rVV10": [106, 50, 83], "r²SCAN": [103, 32, 65], "PBEsol": [105, 56, 86], "LDA": [115, 79, 112]}, "C44_C55_C66_GPa": {"r²SCAN+rVV10": [86, 63, 110], "r²SCAN": [84, 49, 102], "PBEsol": [80, 59, 104], "LDA": [85, 71, 117]}, "gap_eV": {"r²SCAN+rVV10": 4.32, "r²SCAN": 4.37, "PBEsol": 3.64, "LDA": 3.65, "HSE06": 5.43}, "lattice_constants_A": {"r²SCAN+rVV10": [5.316, 5.073, 5.095], "r²SCAN": [5.34, 5.084, 5.11], "PBEsol": [5.307, 5.07, 5.088], "LDA": [5.254, 5.033, 5.046]}, "what_explains_them_in_r²SCAN+rVV10": {"angles_deg": [91.5, 91.3, 91.2], "volume_per_cation_site_A3": 34.33, "density_g_per_cm3": 8.022, "by_element": {"Sn": {"coordination": 6.0, "bond_A": 2.094, "bader_charge_e": 2.58, "mean_born_charge_e": 4.5, "shift_against_O_pm_per_MV_per_cm": 1.01, "shift_against_O_pm_per_percent_of_strain": -2.09}, "Hf": {"coordination": 6.6, "bond_A": 2.137, "bader_charge_e": 2.73, "mean_born_charge_e": 5.24, "shift_against_O_pm_per_MV_per_cm": 0.96, "shift_against_O_pm_per_percent_of_strain": -1.3}, "Zr": {"coordination": 6.6, "bond_A": 2.152, "bader_charge_e": 2.69, "mean_born_charge_e": 5.31, "shift_against_O_pm_per_MV_per_cm": 1.0, "shift_against_O_pm_per_percent_of_strain": -1.34}, "O": {"coordination": 3.3, "bond_A": 2.141, "bader_charge_e": -1.35, "mean_born_charge_e": -2.61}}, "mean_stress_in_the_plane_GPa": 5.9, "anions'_mean_polar_shift_A": 0.248, "effective_polar_frequency_per_cm": 286, "ions'_part_of_the_permittivity_33": {"linear": 23.3, "between fields of ±1 MV/cm": 23.3}, "with_the_ions_clamped": {"e33_C_per_m2": 0.59, "C33_GPa": 423}, "ions'_part_of_e33_C_per_m2": {"linear": -2.62, "between strains of ±0.5%": -2.62}}}, "tetragonal (P4₂/nmc)": {"orientation": "It has its fourfold axis at about 55° to the film's normal.", "mean_static_permittivity": {"r²SCAN+rVV10": 39.7, "r²SCAN": 46.4, "PBEsol": 42.6, "LDA": 36.7}, "static_permittivity_normal_to_the_film": {"r²SCAN+rVV10": 27.4, "r²SCAN": 28.8, "PBEsol": 28.4, "LDA": 26.4}, "static_permittivity's_principal_values": {"r²SCAN+rVV10": [17.6, 33.2, 68.4], "r²SCAN": [17.5, 33.8, 87.9], "PBEsol": [18.8, 34.3, 74.8], "LDA": [18.6, 32.3, 59.2]}, "mean_optical_permittivity": {"r²SCAN+rVV10": 4.83, "r²SCAN": 4.79, "PBEsol": 5.26, "LDA": 5.27}, "gap_eV": {"r²SCAN+rVV10": 4.53, "r²SCAN": 4.57, "PBEsol": 3.88, "LDA": 3.85, "HSE06": 5.65}, "lattice_constants_A": {"r²SCAN+rVV10": [5.242, 5.088, 5.1], "r²SCAN": [5.267, 5.097, 5.113], "PBEsol": [5.229, 5.084, 5.096], "LDA": [5.173, 5.048, 5.056]}, "share_of_Hf_and_Zr_with_eight_bonds_of_those_that_vacancies_allow": {"r²SCAN+rVV10": 0.43, "r²SCAN": 0.47, "PBEsol": 0.47, "LDA": 0.53}, "what_explains_them_in_r²SCAN+rVV10": {"angles_deg": [91.3, 92.1, 91.9], "volume_per_cation_site_A3": 33.96, "density_g_per_cm3": 8.11, "by_element": {"Sn": {"coordination": 5.7, "bond_A": 2.056, "bader_charge_e": 2.6, "mean_born_charge_e": 4.38, "shift_against_O_pm_per_MV_per_cm": 1.14}, "Hf": {"coordination": 6.2, "bond_A": 2.113, "bader_charge_e": 2.73, "mean_born_charge_e": 5.22, "shift_against_O_pm_per_MV_per_cm": 2.25}, "Zr": {"coordination": 6.6, "bond_A": 2.155, "bader_charge_e": 2.7, "mean_born_charge_e": 5.33, "shift_against_O_pm_per_MV_per_cm": 2.27}, "O": {"coordination": 3.2, "bond_A": 2.129, "bader_charge_e": -1.35, "mean_born_charge_e": -2.61}}, "mean_stress_in_the_plane_GPa": 1.1, "anions'_mean_tetragonal_shift_along_a_b_c_A": [0.32, 0.0, 0.02], "effective_polar_frequency_per_cm": 218, "ions'_part_of_the_permittivity_33": {"linear": 49.0, "between fields of ±1 MV/cm": 50.7}}}, "monoclinic (P2₁/c)": {"orientation": "It has its long axis (when stress-free) at about 55° to the film's normal, its twofold axis at about 55° to the film's normal and the normal within its obtuse angle.", "mean_static_permittivity": {"r²SCAN+rVV10": 19.5, "r²SCAN": 19.8, "PBEsol": 20.4, "LDA": 19.4}, "static_permittivity_normal_to_the_film": {"r²SCAN+rVV10": 20.1, "r²SCAN": 20.5, "PBEsol": 21.0, "LDA": 19.9}, "static_permittivity's_principal_values": {"r²SCAN+rVV10": [16.7, 20.3, 21.5], "r²SCAN": [16.6, 20.9, 22.0], "PBEsol": [17.1, 21.5, 22.6], "LDA": [16.6, 20.3, 21.3]}, "mean_optical_permittivity": {"r²SCAN+rVV10": 4.86, "r²SCAN": 4.83, "PBEsol": 5.29, "LDA": 5.29}, "gap_eV": {"r²SCAN+rVV10": 4.4, "r²SCAN": 4.38, "PBEsol": 3.74, "LDA": 3.79, "HSE06": 5.48}, "lattice_constants_A": {"r²SCAN+rVV10": [5.118, 5.314, 4.956], "r²SCAN": [5.141, 5.323, 4.97], "PBEsol": [5.113, 5.313, 4.947], "LDA": [5.062, 5.277, 4.907]}, "what_explains_them_in_r²SCAN+rVV10": {"angles_deg": [90.3, 95.3, 90.7], "volume_per_cation_site_A3": 33.55, "density_g_per_cm3": 8.208, "by_element": {"Sn": {"coordination": 6.6, "bond_A": 2.115, "bader_charge_e": 2.6, "mean_born_charge_e": 4.58, "shift_against_O_pm_per_MV_per_cm": 0.48}, "Hf": {"coordination": 6.7, "bond_A": 2.127, "bader_charge_e": 2.72, "mean_born_charge_e": 5.19, "shift_against_O_pm_per_MV_per_cm": 0.55}, "Zr": {"coordination": 6.7, "bond_A": 2.139, "bader_charge_e": 2.68, "mean_born_charge_e": 5.26, "shift_against_O_pm_per_MV_per_cm": 0.59}, "O": {"coordination": 3.4, "bond_A": 2.129, "bader_charge_e": -1.35, "mean_born_charge_e": -2.59}}, "mean_stress_in_the_plane_GPa": -2.0, "effective_polar_frequency_per_cm": 340, "ions'_part_of_the_permittivity_33": {"linear": 15.7, "between fields of ±1 MV/cm": 15.7}}}}, "changes": {"from": "Hf0.5Zr0.5O2 with Sn on 6.25% of the cation sites, as a (111) film at 0% biaxial strain", "the polar phase's static permittivity normal to the film": {"r²SCAN+rVV10": 0.9, "r²SCAN": 1.4, "PBEsol": 1.0, "LDA": 0.8, "methods_agree_on_the_sign": "yes"}, "the polar phase's e33, in C/m²": {"r²SCAN+rVV10": -0.2, "r²SCAN": -0.27, "PBEsol": -0.21, "LDA": -0.13, "methods_agree_on_the_sign": "yes"}, "the polar phase's d33 with its plane clamped, in pm/V": {"r²SCAN+rVV10": 0.44, "r²SCAN": 0.42, "PBEsol": 0.61, "LDA": 0.77, "methods_agree_on_the_sign": "yes"}, "the tetragonal phase's static permittivity normal to the film, with its fourfold axis at about 55° to the film's normal": {"r²SCAN+rVV10": -51.2, "r²SCAN": -32.7, "PBEsol": -51.5, "LDA": -33.7, "methods_agree_on_the_sign": "yes"}}, "r²SCAN+rVV10_structure_of_the_polar_phase": {"cell_A": [[10.631, -0.129, -0.142], [-0.089, 10.145, -0.142], [-0.089, -0.129, 10.189]], "fractional_positions": {"Sn": "0.9751 0.9957 0.9930; 0.7748 0.4997 0.7403", "Hf": "0.9836 0.9893 0.5010; 0.0183 0.7595 0.2483; 0.9881 0.4914 0.4963; 0.0160 0.2584 0.7451; 0.7342 0.7597 0.4987; 0.7352 0.2589 0.5027; 0.5140 0.7535 0.7472; 0.5164 0.7554 0.2482; 0.4810 0.4884 0.0024; 0.4831 0.4917 0.5019; 0.5125 0.2579 0.7505; 0.2686 0.9924 0.2515; 0.2360 0.7574 0.0042; 0.2348 0.7592 0.5025; 0.2343 0.2542 0.0006", "Zr": "0.0149 0.7602 0.7496; 0.9833 0.4892 0.0016; 0.0146 0.2539 0.2483; 0.7623 0.9954 0.7486; 0.7668 0.9941 0.2508; 0.7354 0.7533 0.9999; 0.7676 0.4938 0.2540; 0.7312 0.2616 0.0005; 0.4861 0.9886 0.0015; 0.4847 0.9900 0.5022; 0.5150 0.2579 0.2517; 0.2661 0.9938 0.7550; 0.2644 0.4955 0.7517; 0.2652 0.4933 0.2514; 0.2366 0.2557 0.5007", "O": "0.8595 0.8621 0.8735; 0.8854 0.8582 0.6235; 0.8624 0.8566 0.3733; 0.8938 0.8616 0.1236; 0.9325 0.5969 0.8251; 0.8211 0.5948 0.5666; 0.9370 0.5931 0.3242; 0.8190 0.5937 0.0769; 0.8533 0.3647 0.8717; 0.8895 0.3615 0.6234; 0.8630 0.3570 0.3756; 0.8863 0.3573 0.1243; 0.9309 0.0987 0.8222; 0.8190 0.0942 0.5727; 0.9350 0.0914 0.3273; 0.8178 0.0944 0.0737; 0.6099 0.8870 0.8740; 0.6350 0.8926 0.6236; 0.6129 0.8914 0.3754; 0.6399 0.8887 0.1250; 0.6814 0.6533 0.8203; 0.5713 0.6580 0.5727; 0.6826 0.6584 0.3226; 0.5689 0.6554 0.0742; 0.5997 0.3819 0.8860; 0.6396 0.3944 0.6348; 0.6135 0.3920 0.3835; 0.6351 0.3941 0.1307; 0.6783 0.1557 0.8234; 0.5705 0.1607 0.5742; 0.6842 0.1585 0.3257; 0.5706 0.1551 0.0787; 0.3595 0.8571 0.8769; 0.3862 0.8571 0.6274; 0.3616 0.8575 0.3762; 0.3913 0.8580 0.1272; 0.4325 0.5933 0.8274; 0.3209 0.5951 0.5747; 0.4350 0.5926 0.3262; 0.3180 0.5929 0.0759; 0.3547 0.3593 0.8755; 0.3888 0.3599 0.6264; 0.3624 0.3594 0.3760; 0.3860 0.3560 0.1253; 0.4321 0.0947 0.8282; 0.3199 0.0929 0.5767; 0.4343 0.0934 0.3275; 0.3184 0.0913 0.0752; 0.1095 0.8951 0.8851; 0.1356 0.8935 0.6290; 0.1129 0.8923 0.3810; 0.1464 0.8819 0.1351; 0.1807 0.6604 0.8249; 0.0719 0.6573 0.5748; 0.1828 0.6573 0.3263; 0.0702 0.6546 0.0752; 0.1080 0.3913 0.8747; 0.1372 0.3927 0.6233; 0.1131 0.3914 0.3744; 0.1368 0.3870 0.1240; 0.1804 0.1589 0.8217; 0.0694 0.1571 0.5730; 0.1832 0.1561 0.3226; 0.0703 0.1515 0.0726"}}, "notes_on_the_results": {"doubts": ["In every method the tetragonal cell has distorted with the cell's own period, and only 43 to 53% of the Hf and Zr that could have eight bonds keep them. That can halve its permittivity."]}, "run_times": ["one phase's search with PET-MAD, and its r²SCAN+rVV10 relaxations in our DFT code, 6 runs (96 atoms): 169 to 606 s each on 8 vCPUs (AMD EPYC).", "one phase's r²SCAN+rVV10 relaxations in our DFT code as a clamped film, with starts and steps from PET-MAD, 3 runs (96 atoms): 197 to 534 s each on 8 vCPUs (AMD EPYC).", "r²SCAN+rVV10 relaxations and responses to fields and strains, for 3 phases, in our DFT code (96 atoms): 5,912 s on 16 vCPUs (AMD EPYC 9755).", "the phases relaxed again in r²SCAN, in our DFT code, with steps from PET-MAD (96 atoms): 300 s on 8 vCPUs (Intel Xeon).", "r²SCAN relaxations and responses to fields and strains, for 3 phases, in our DFT code (96 atoms): 1,535 s on 16 vCPUs (AMD EPYC).", "the phases relaxed again in PBEsol, in our DFT code, with steps from PET-MAD (96 atoms): 215 s on 8 vCPUs (AMD EPYC).", "PBEsol relaxations and responses to fields and strains, for 3 phases, in our DFT code (96 atoms): 3,581 s on 16 vCPUs (Intel Xeon).", "the phases relaxed again in LDA, in our DFT code, with steps from PET-MAD (96 atoms): 285 s on 8 vCPUs (Intel Xeon).", "LDA relaxations and responses to fields and strains, for 3 phases, in our DFT code (96 atoms): 1,671 s on 16 vCPUs (Intel Xeon).", "HSE06 single points in our DFT code, with a search for lower electronic states (96 atoms): 30 s on one H100."]}